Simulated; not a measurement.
{"formula": "Ag2BeSnS4", "space_group": "I-4", "property": "point defect", "of": {"defect": "Sr on Ag's site", "site": ["Ag", "2a", 0, 0, 0]}, "method": {"name": "HSE06 supercell at one k-point, with the atoms held where r²SCAN left them after a search in PBEsol, and corrected for its size", "program": "VASP 6.6.1, with our DFT code for the band gap and the permittivities, and pydefect 0.10.1 for the correction"}, "notes": ["VASP then ran HSE06 on four of the defect's structures and on the perfect cell, with the atoms held. Those are the states that were stable in r²SCAN or might become so, and the hybrid hasn't tested any other charge. The valence-band top is the perfect cell's highest level, moved by r²SCAN's step from its k-point to the true top, and the gap of 2.1 eV is HSE06's by our DFT code. These values leave out spin–orbit coupling, which hardly changes the ground state's gap.", "This Sr has its usual valence at a charge of +1, so at −1 the last electrons may be trapped on the host's atoms beside it. Only the nearest neighbours are listed, so longer bonds may be left out.", "The remaining notes are on the crystal's structure and ground state.", "r²SCAN puts Cu's and Ag's filled d levels too high, so such a compound's gap is typically 0.6 to 1.1 eV too narrow, and can close."], "caution": "Some of these results are doubtful; see the notes after them.", "structure": {"cell": {"a": 5.734, "c": 10.32}, "sites": [["Ag", "2a", 0, 0, 0], ["Ag", "2c", 0, 0.5, 0.25], ["Be", "2b", 0, 0, 0.5], ["Sn", "2d", 0, 0.5, 0.75], ["S", "8g", 0.2079, 0.2273, 0.6133]], "relaxed_in": "r²SCAN", "starting_structure": "a calculated one from the Alexandria database"}, "values": {"host_band_gap_eV": 2.08, "stable_charges": [1, -1], "further_charges_may_be_stable": true, "transition_levels": [{"charges": "+1/-1", "above_valence_band_eV": 1.97, "below_conduction_band_eV": 0.11}]}, "ground_state": {"method": "r²SCAN", "program": "our DFT code", "energy_above_hull_meV_per_atom": 2, "magnetic_order": "none"}, "notes_on_the_results": {"notes": ["Charges from +1 to −1 were calculated, in a supercell of 48 atoms whose images lie 10.4 Å apart. There, at one mean-value k-point, away from Γ, VASP relaxed 13 defect structures with PBEsol, and then, with r²SCAN, the best at each charge that the defect held. A relaxation stops, often at its first step in the second functional, once it is predicted to gain under 4 meV more in the first or 8 meV in the second, and that gain is counted. One that runs out of steps may have up to 50 meV left. The size correction (after Kumagai and Oba) uses a static permittivity of 9.5 to 9.7 by axis. Of two sites it is on the one that is lowest at a charge of +1, by 0.02 eV in PBEsol. Its other charges were started only there, and on another site its levels may differ.", "As the Fermi level rises through the gap, the defect's charge goes from +1 to −1. (+1/−1) lies 1.97 eV above the valence-band top and 0.11 eV below the conduction-band bottom. It takes more than one electron at once, but there the charge 0 lies 0.07 eV higher by a hydrogen-like estimate, so near that a negative U isn't shown.", "Counting from the valence-band top, the study from r²SCAN's energies, in the same gap, has (+1/−1) at 1.81 eV.", "At a charge of +1, it has 4 S at 2.83 Å, where Ag had 4 S at 2.57 Å. At a charge of −1, it has 5 S at 2.79 to 3.28 Å, where Ag had 4 S at 2.57 Å, and lies 1.1 Å off the site, and one S atom has moved 1.1 Å off its site.", "At a charge of −1 at least one starting structure didn't settle, or rearranged the whole cell, and is left out.", "The level (+1/−1) lies so near the conduction-band bottom that the charge −1 may not be stable."], "on_the_method": {"known_error": "Twenty donors' levels were 0.13 eV from measured ones on average, but the eight deeper than 0.1 eV were 0.3 off and the worst 1.2."}}, "run_times": {"this_property": ["Our DFT code, r²SCAN single point (8 atoms, 4×4×4 k-mesh): 7 s on 4 vCPUs (AMD EPYC).", "Our DFT code, HSE06 single point with band energies (8 atoms, 5×5×5 k-mesh, bands at 3 k-points): 65 s on 16 vCPUs (AMD EPYC).", "Our DFT code, r²SCAN single point with band energies (8 atoms, 5×5×5 k-mesh, bands at 4 k-points): 8 s on 4 vCPUs (AMD EPYC).", "Our DFT code, r²SCAN DFPT Γ-point phonons, permittivity and Born charges with their ground state (8 atoms, 128 k-points, further k-points of its own for the field's response): 47 s on 16 vCPUs (AMD EPYC).", "pydefect, finite-size charge corrections, 19 runs: 2 to 3 s each on 4 vCPUs (AMD EPYC), summing to 40 s.", "Its runs, timed or not, include those on the perfect crystal, and the semilocal search for the defect's structures."]}}